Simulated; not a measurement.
{"formula": "SrIr2", "space_group": "Fd-3m", "property": "surface energy and work function", "of": {"face": "(1 1 1)", "termination": "half a plane of Ir, with Sr at 0.55 Å beneath it as cut"}, "method": {"name": "r²SCAN on a slab", "program": "dft", "known_error": "In our r²SCAN tests on four faces of Fe and Ni, work functions were 0.25 to 1.0 eV too low, and Fe's mean surface energy matched measurement; other magnets' are untested."}, "notes": ["Those differ slightly, which adds to the error of any difference between the runs, and can by itself fail a check.", "The slab was started in the crystal's magnetic order, and no other was tried at the face.", "The surface stress is rough: in our test on one face of a metal, it went from 0.8 to 1.9 N/m with the mesh and the thickness.", "The cut leaves half of one plane on each side, and a face that ends in a whole plane can have very different values.", "The cut breaks 35.1 Sr–Ir (3.19 Å), 11.7 Ir–Ir (2.72 Å) and 11.7 Sr–Sr (3.33 Å) bonds per nm², for the two new faces together.", "The slab is bare and stoichiometric. A learned potential (PET-OMat) chose its cut and starting positions, from which r²SCAN relaxed it. A reconstruction may have been missed, and no other thickness was tried.", "The values leave out spin–orbit coupling.", "The remaining notes are on the crystal's structure and ground state.", "A real form can lie above another if it is made at high pressure or temperature. DFT can also misrank two forms, as r²SCAN puts rutile above anatase, and hcp Co above bcc."], "caution": "The crystal's structure or ground state is in some doubt; see the notes after the results.", "values": {"surface_energy_J_per_m2": 1.27, "work_function_eV": 2.41, "tensile_surface_stress_averaged_over_directions_N_per_m": 1.5, "outer_atoms_move_out_from_slab_middle_A": {"Ir": -0.37}}, "structure": {"origin_choice": 2, "cell": {"a": 7.7}, "sites": [["Sr", "8a", 0.125, 0.125, 0.125], ["Ir", "16d", 0.5, 0.5, 0.5]], "relaxed_in": "r²SCAN", "starting_structure": "a calculated one from the Materials Project", "slab": {"atoms": 36, "thickness_A": 13.3, "surface_cell": {"a": 5.44, "b": 9.43, "gamma": 90.0}}}, "ground_state": {"method": "r²SCAN", "program": "dft", "energy_above_hull_meV_per_atom": 52, "magnetic_order": "ferromagnetic"}, "notes_on_the_results": {"notes": ["Another cut of this face gives 1.35 J/m², as the mean of its two sides.", "The remaining notes are on the crystal's structure and ground state.", "The crystal lies 52 meV per atom above another structure of this formula, one from our own calculations in space group P4_132.", "DFT often gives a metal weak moments that the real one lacks, so this one's may not be real.", "Spin–orbit coupling takes the ground state's density of states at the Fermi level from 0.63 to 0.91 per eV per atom. So large a change may come from a sharp peak, and is then unreliable.", "Spin–orbit coupling takes the ground state's largest spin moment from 0.26 to 0.15 μB."]}, "run_times": {"this_property": ["The learned potential PET-OMat, first guess at the structure, which DFT may not use (6 atoms): 7 s on 4 vCPUs (AMD EPYC).", "The learned potential PET-OMat, screening and relaxations of candidate slabs, 3 runs (at most 96 atoms): from 45 s (1 face) to 3.0 min (7 faces) on 16 vCPUs (AMD EPYC), summing to 5.1 min.", "r²SCAN relaxation in a fixed cell, 6 runs (spin-polarised, cell with vacuum): from 56 s (18 atoms, 49 k-points, 4 steps) to 13 min (30 atoms, 28 k-points, 6 steps) on 16 vCPUs (AMD EPYC), summing to 23 min.", "r²SCAN single point, 2 runs (spin-polarised, cell with vacuum): 2.6 min (18 atoms, 100 k-points) and 6.5 min (36 atoms, 50 k-points) on 16 vCPUs (AMD EPYC).", "r²SCAN single point, 3 runs (6 atoms, spin-polarised): from 72 s (1,500 k-points) to 2.1 min (1,680 k-points) on 4 vCPUs (AMD EPYC), summing to 4.8 min.", "r²SCAN single point, 7 runs (spin-polarised): from 59 s (18 atoms, 100 k-points, cell with vacuum) to 7.7 min (30 atoms, 60 k-points, cell with vacuum) on 16 vCPUs (AMD EPYC), summing to 24 min.", "r²SCAN relaxation in a fixed cell (60 atoms, 16 k-points, spin-polarised, cell with vacuum, 10 steps): 3.8 h on 16 vCPUs (AMD EPYC).", "Together these used 77 vCPU-hours.", "These runs were for 6 cuts of its faces together."]}}